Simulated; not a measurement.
{"material": "Al₃Sc(111) on SrO-ended SrTiO₃(001) (cubic perovskite structure)", "family": "metal films on ceramics with which they would react", "design": {"metal": "Al3Sc(111)", "substrate": "SrTiO3(001):SrO"}, "interface": "Al₃Sc(111) on SrO-ended SrTiO₃(001) (cubic perovskite structure)", "metal_structure": "L1₂", "model": "A clean film on a clean face, at 0 K. It is strained to a common cell with at least six of its atoms to a layer, and never to a smaller one or a multiple of that, even where the two lattices match, so it usually meets the face at many different sites. The work of adhesion is the work to part them, or twice the metal's surface energy if that is less. The contact angle follows from it by the Young–Dupré equation.", "method": "r²SCAN+rVV10 with PAW at 450 eV, in the DFT code. The learned potential PET-MAD searched for the face's reconstruction and the film's placing, and DFT relaxed the lowest that it found, with the ceramic's lower half held and the film's outer layers rigid. There is no dipole correction. Each material's crystal and surface energy, and an insulator's band edges, were calculated once beforehand, and aren't among this design's timed runs.", "check_against_measurements": {"summary": "This method failed its check. On 45 pairs that would react, changes in the work of adhesion were 1.3 J/m² from those of liquid drops, mostly read at second hand, where 0.45 was allowed and predicting none gives 0.94. Under half of the large changes had the right sign. The drops' works were divided by 0.78, for temperature. A real drop lies on the products of its reaction, while this film lies on the unreacted crystal. The angle was not scored, and the height and any barrier are unchecked.", "properties": {}}, "known_limit": "The work to part is the strained film's, while the metal's surface energy is the unstrained one. The contact angle, the cap on the work of adhesion and any interface energy therefore mix the two, and may be biased where the strain changes the film's area by over 5%, as it does in this cell. The size of that bias wasn't calculated.", "warnings": ["A barrier below about 1 eV may be no barrier at all, since r²SCAN's Fermi level stops near its own conduction edge, which lies up to 0.8 eV below HSE06's.", "There is no Hubbard U, and no spin unless the metal is a magnet, so electrons that pass to the oxide's cations are poorly described.", "The film is perfectly ordered, and none of its elements is let gather at a face. Its contact angle is only formal."], "caution": "Some of these results are doubtful; see the notes after them.", "work_of_adhesion_J_per_m2": 0.9, "work_to_part_J_per_m2": 0.9, "work_to_part_before_sides_relax_J_per_m2": 1.93, "work_to_part_by_PET_MAD_J_per_m2": 0.64, "given_back_as_sides_relax_J_per_m2": {"film": 0.63, "ceramic": 0.4}, "contact_angle_degrees": 113, "metal_surface_energy_J_per_m2": 1.5, "ceramic_surface_energy_mean_of_both_faces_J_per_m2": 1.43, "first_layer_above_highest_ceramic_atom_angstrom": 2.53, "first_layer_to_nearest_ceramic_atom": {"Al–Sr": {"least_angstrom": 3.26, "mean_angstrom": 3.4, "film_atoms": 15, "film_atoms_near_the_least": 13, "near_means_within_angstrom": 0.35}, "Al–O": {"least_angstrom": 1.84, "mean_angstrom": 3.13, "film_atoms": 15, "film_atoms_near_the_least": 4, "near_means_within_angstrom": 0.35}, "Al–Ti": {"least_angstrom": 3.95, "mean_angstrom": 4.97, "film_atoms": 15, "film_atoms_near_the_least": 4, "near_means_within_angstrom": 0.35}, "Sc–Sr": {"least_angstrom": 3.3, "mean_angstrom": 3.52, "film_atoms": 5, "film_atoms_near_the_least": 3, "near_means_within_angstrom": 0.35}, "Sc–O": {"least_angstrom": 2.0, "mean_angstrom": 3.04, "film_atoms": 5, "film_atoms_near_the_least": 2, "near_means_within_angstrom": 0.35}, "Sc–Ti": {"least_angstrom": 4.17, "mean_angstrom": 4.95, "film_atoms": 5, "film_atoms_near_the_least": 2, "near_means_within_angstrom": 0.35}}, "in_the_top_angstrom_of_a_cell_of_the_bare_face": "1 O and 1 Sr", "area_angstrom2": 136.7, "film_principal_strains": [-0.0072, -0.0447], "angle_as_laid_between_film_shortest_in_plane_bond_and_face_shortest_repeat_degrees": 15.9, "k_mesh": [5, 1, 1], "electron_barrier_with_HSE06_edges_eV": 0.22, "ceramic_HSE06_gap_on_its_mesh_eV": 3.36, "barrier_range_over_the_middle_atoms_eV": 0.61, "barrier_definition": "The bulk's HSE06 conduction edge, lined up on the electrostatic potential at the slab's middle atoms, less the slab's r²SCAN+rVV10 Fermi level. The range is the span of those atoms' line-ups. That span is between single sites of a thin, relaxed slab, and isn't the mean's error. In 173 test designs the innermost atoms alone moved the mean by at most about 0.25 eV.", "bulk_HSE06_and_r2SCAN_edges_seconds_on_16_CPUs": 19, "crystals": ["Al₃Sc is indexed in Pm-3m, with a = 4.079 Å, as DFT relaxed it. It started from the Materials Project's entry mp-2121, which PET-MAD relaxed first."], "structure_relaxed_by_PET_MAD": {"cell_angstrom": [[3.897, 3.897, 0.0], [-15.588, 19.485, 0.0], [0.0, 0.0, 30.947]], "elements": ["Sr", "Sr", "Sr", "Sr", "Sr", "Sr", "Sr", "Sr", "Sr", "O", "O", "O", "O", "O", "O", "O", "O", "O", "Ti", "Ti", "Ti", "Ti", "Ti", "Ti", "Ti", "Ti", "Ti", "O", "O", "O", "O", "O", "O", "O", "O", "O", "O", "O", "O", "O", "O", "O", "O", "O", "O", "Sr", "Sr", "Sr", "Sr", "Sr", "Sr", "Sr", "Sr", "Sr", "O", "O", "O", "O", "O", "O", "O", "O", "O", "Ti", "Ti", "Ti", "Ti", "Ti", "Ti", "Ti", "Ti", "Ti", "O", "O", "O", "O", "O", "O", "O", "O", "O", "O", "O", "O", "O", "O", "O", "O", "O", "O", "Sr", "Sr", "Sr", "Sr", "Sr", "Sr", "Sr", "Sr", "Sr", "O", "O", "O", "O", "O", "O", "O", "O", "O", "Ti", "Ti", "Ti", "Ti", "Ti", "Ti", "Ti", "Ti", "Ti", "O", "O", "O", "O", "O", "O", "O", "O", "O", "O", "O", "O", "O", "O", "O", "O", "O", "O", "Al", "Al", "Al", "Al", "Al", "Al", "Al", "Al", "Al", "Al", "Al", "Al", "Al", "Al", "Al", "Sc", "Sc", "Sc", "Sc", "Sc", "Al", "Al", "Al", "Al", "Al", "Al", "Al", "Al", "Al", "Al", "Al", "Al", "Al", "Al", "Al", "Sc", "Sc", "Sc", "Sc", "Sc", "Al", "Al", "Al", "Al", "Al", "Al", "Al", "Al", "Al", "Al", "Al", "Al", "Al", "Al", "Al", "Sc", "Sc", "Sc", "Sc", "Sc", "Al", "Al", "Al", "Al", "Al", "Al", "Al", "Al", "Al", "Al", "Al", "Al", "Al", "Al", "Al", "Sc", "Sc", "Sc", "Sc", "Sc"], "positions_angstrom": [[-11.668, 15.602, 15.144], [-11.823, 19.484, 15.055], [-7.784, 11.769, 15.146], [-7.715, 15.609, 15.15], [-3.896, 7.669, 15.048], [-3.892, 11.701, 15.156], [-15.667, 19.564, 15.082], [0.031, 3.918, 15.024], [0.092, 7.741, 15.078], [-9.703, 13.631, 15.206], [-9.792, 17.72, 15.48], [-5.665, 9.661, 15.496], [-5.846, 13.69, 15.222], [-1.815, 5.826, 15.423], [-1.974, 9.457, 15.534], [-13.951, 17.525, 15.542], [1.918, 2.036, 15.455], [1.988, 5.9, 15.186], [-9.718, 13.664, 13.378], [-9.744, 17.562, 13.318], [-5.83, 9.739, 13.322], [-5.827, 13.666, 13.385], [-1.929, 5.839, 13.257], [-1.964, 9.696, 13.288], [-13.694, 17.524, 13.289], [-13.656, 21.444, 13.253], [1.958, 5.862, 13.332], [-7.835, 17.591, 13.375], [-11.754, 17.537, 13.46], [-3.835, 13.636, 13.407], [-7.776, 13.643, 13.268], [-3.89, 5.795, 13.405], [-3.868, 9.688, 13.374], [-11.731, 21.427, 13.328], [0.02, 1.964, 13.28], [-0.0, 5.853, 13.273], [-9.739, 15.652, 13.403], [-9.797, 19.517, 13.378], [-5.798, 11.648, 13.396], [-5.841, 15.603, 13.264], [-1.947, 7.761, 13.324], [-5.847, 7.731, 13.452], [-13.698, 19.487, 13.404], [1.951, 3.889, 13.292], [-1.926, 3.918, 13.273], [-11.661, 15.562, 11.294], [-11.695, 19.475, 11.27], [-7.814, 11.723, 11.301], [-7.762, 15.569, 11.301], [-3.906, 7.791, 11.27], [-3.926, 11.723, 11.298], [-0.026, 0.024, 11.275], [-0.001, 3.9, 11.266], [0.023, 7.774, 11.274], [-9.775, 13.692, 11.343], [-9.795, 17.567, 11.416], [-5.819, 9.696, 11.419], [-5.792, 13.6, 11.349], [-1.979, 5.859, 11.369], [-1.933, 9.743, 11.404], [-13.642, 17.551, 11.406], [1.959, 1.917, 11.372], [1.958, 5.846, 11.326], [-9.743, 13.64, 9.406], [-9.743, 17.537, 9.406], [-5.846, 9.743, 9.406], [-5.846, 13.64, 9.406], [-1.949, 5.846, 9.406], [-1.949, 9.743, 9.406], [-13.64, 17.537, 9.406], [1.948, 1.949, 9.406], [1.948, 5.846, 9.406], [-7.794, 17.537, 9.406], [-11.691, 17.537, 9.406], [-7.794, 9.743, 9.406], [-7.794, 13.64, 9.406], [-3.897, 5.846, 9.406], [-3.897, 9.743, 9.406], [-11.691, 21.434, 9.406], [-0.0, 1.949, 9.406], [-0.0, 5.846, 9.406], [-9.743, 15.588, 9.406], [-9.743, 19.485, 9.406], [-5.846, 11.691, 9.406], [-5.846, 15.588, 9.406], [-1.949, 7.794, 9.406], [-5.846, 7.794, 9.406], [-13.64, 19.485, 9.406], [1.948, 3.897, 9.406], [-1.949, 3.897, 9.406], [-11.678, 15.603, 7.338], [-11.678, 19.5, 7.338], [-7.781, 11.706, 7.338], [-7.781, 15.603, 7.338], [-3.884, 7.809, 7.338], [-3.884, 11.706, 7.338], [0.014, 0.015, 7.338], [0.014, 3.912, 7.338], [0.014, 7.809, 7.338], [-9.754, 13.63, 7.431], [-9.754, 17.528, 7.431], [-5.857, 9.734, 7.431], [-5.857, 13.63, 7.431], [-1.96, 5.836, 7.431], [-1.96, 9.734, 7.431], [-13.651, 17.528, 7.431], [1.937, 1.939, 7.431], [1.937, 5.836, 7.431], [-9.695, 13.688, 5.595], [-9.695, 17.585, 5.595], [-5.798, 9.791, 5.595], [-5.798, 13.688, 5.595], [-1.901, 5.894, 5.595], [-1.901, 9.791, 5.595], [-13.592, 17.585, 5.595], [1.996, 1.997, 5.595], [1.996, 5.894, 5.595], [-7.84, 17.499, 5.501], [-11.737, 17.499, 5.501], [-3.943, 13.602, 5.501], [-7.84, 13.602, 5.501], [-3.943, 5.808, 5.501], [-3.943, 9.705, 5.501], [-11.737, 21.396, 5.501], [-0.046, 1.911, 5.501], [-0.046, 5.808, 5.501], [-9.785, 15.548, 5.5], [-9.785, 19.445, 5.5], [-5.888, 11.651, 5.5], [-5.888, 15.548, 5.5], [-1.991, 7.754, 5.5], [-5.888, 7.754, 5.5], [-13.682, 19.445, 5.5], [1.906, 3.857, 5.5], [-1.991, 3.857, 5.5], [-1.99, 15.956, 18.314], [-0.148, 10.927, 18.317], [-14.471, 24.444, 18.194], [-8.484, 23.159, 18.314], [-7.364, 17.485, 18.301], [-3.172, 11.462, 18.36], [2.193, 9.729, 17.256], [-11.781, 23.708, 18.315], [-5.993, 21.952, 17.272], [-4.693, 16.749, 18.327], [-1.44, 13.433, 17.293], [0.395, 7.882, 18.312], [-9.777, 25.497, 17.291], [-7.971, 20.328, 18.348], [-6.642, 14.812, 18.341], [-3.969, 14.073, 18.478], [1.775, 12.955, 17.476], [-12.523, 26.445, 18.362], [-10.437, 21.262, 17.489], [-5.402, 19.438, 18.495], [-5.048, 15.219, 20.748], [0.444, 13.608, 20.534], [1.969, 8.234, 20.665], [-11.998, 22.19, 20.602], [-6.588, 20.704, 20.724], [-2.276, 14.416, 20.697], [-0.749, 8.997, 20.542], [-10.868, 26.889, 20.64], [-9.283, 21.471, 20.53], [-7.746, 15.988, 20.735], [-4.251, 12.462, 20.724], [1.223, 10.962, 20.633], [-12.815, 24.913, 20.676], [-7.329, 23.456, 20.669], [-5.809, 17.914, 20.752], [-3.078, 17.143, 20.767], [-1.545, 11.703, 20.757], [0.061, 6.246, 20.71], [-10.094, 24.176, 20.684], [-8.519, 18.731, 20.727], [-2.68, 12.872, 23.092], [2.775, 11.313, 23.092], [-11.254, 25.342, 23.092], [-9.695, 19.886, 23.092], [-4.239, 18.327, 23.092], [-5.408, 13.651, 23.092], [0.048, 12.092, 23.092], [-13.982, 26.122, 23.092], [-8.526, 24.563, 23.092], [-6.967, 19.107, 23.092], [-3.46, 15.6, 23.092], [-1.901, 10.144, 23.092], [-12.033, 28.07, 23.092], [-10.475, 22.614, 23.092], [-5.019, 21.055, 23.092], [-0.732, 14.82, 23.092], [0.827, 9.364, 23.092], [-13.203, 23.394, 23.092], [-7.747, 21.835, 23.092], [-6.188, 16.379, 23.092], [-1.901, 15.989, 25.447], [-0.342, 10.533, 25.447], [-14.372, 24.563, 25.447], [-8.916, 23.004, 25.447], [-7.357, 17.548, 25.447], [-3.07, 11.313, 25.447], [2.386, 9.754, 25.447], [-11.644, 23.783, 25.447], [-6.188, 22.224, 25.447], [-4.629, 16.769, 25.447], [-1.122, 13.261, 25.447], [0.437, 7.805, 25.447], [-9.695, 25.732, 25.447], [-8.136, 20.276, 25.447], [-6.578, 14.82, 25.447], [-3.85, 14.041, 25.447], [1.606, 12.482, 25.447], [-12.423, 26.511, 25.447], [-10.864, 21.055, 25.447], [-5.408, 19.496, 25.447]]}, "structure_relaxed_by_DFT": {"cell_angstrom": [[3.897, 3.897, 0.0], [-15.588, 19.485, 0.0], [0.0, 0.0, 30.947]], "elements": ["Sr", "Sr", "Sr", "Sr", "Sr", "Sr", "Sr", "Sr", "Sr", "O", "O", "O", "O", "O", "O", "O", "O", "O", "Ti", "Ti", "Ti", "Ti", "Ti", "Ti", "Ti", "Ti", "Ti", "O", "O", "O", "O", "O", "O", "O", "O", "O", "O", "O", "O", "O", "O", "O", "O", "O", "O", "Sr", "Sr", "Sr", "Sr", "Sr", "Sr", "Sr", "Sr", "Sr", "O", "O", "O", "O", "O", "O", "O", "O", "O", "Ti", "Ti", "Ti", "Ti", "Ti", "Ti", "Ti", "Ti", "Ti", "O", "O", "O", "O", "O", "O", "O", "O", "O", "O", "O", "O", "O", "O", "O", "O", "O", "O", "Sr", "Sr", "Sr", "Sr", "Sr", "Sr", "Sr", "Sr", "Sr", "O", "O", "O", "O", "O", "O", "O", "O", "O", "Ti", "Ti", "Ti", "Ti", "Ti", "Ti", "Ti", "Ti", "Ti", "O", "O", "O", "O", "O", "O", "O", "O", "O", "O", "O", "O", "O", "O", "O", "O", "O", "O", "Al", "Al", "Al", "Al", "Al", "Al", "Al", "Al", "Al", "Al", "Al", "Al", "Al", "Al", "Al", "Sc", "Sc", "Sc", "Sc", "Sc", "Al", "Al", "Al", "Al", "Al", "Al", "Al", "Al", "Al", "Al", "Al", "Al", "Al", "Al", "Al", "Sc", "Sc", "Sc", "Sc", "Sc", "Al", "Al", "Al", "Al", "Al", "Al", "Al", "Al", "Al", "Al", "Al", "Al", "Al", "Al", "Al", "Sc", "Sc", "Sc", "Sc", "Sc", "Al", "Al", "Al", "Al", "Al", "Al", "Al", "Al", "Al", "Al", "Al", "Al", "Al", "Al", "Al", "Sc", "Sc", "Sc", "Sc", "Sc"], "positions_angstrom": [[-11.646, 15.578, 15.116], [-11.802, 19.481, 15.026], [-7.805, 11.759, 15.136], [-7.726, 15.586, 15.142], [-3.9, 7.683, 15.011], [-3.902, 11.723, 15.122], [-15.655, 19.561, 15.052], [0.012, 3.904, 15.022], [0.085, 7.739, 15.034], [-9.715, 13.61, 15.173], [-9.785, 17.703, 15.427], [-5.682, 9.657, 15.433], [-5.876, 13.684, 15.182], [-1.843, 5.81, 15.362], [-1.953, 9.491, 15.458], [-13.942, 17.547, 15.488], [1.906, 2.015, 15.41], [1.972, 5.894, 15.15], [-9.718, 13.644, 13.349], [-9.736, 17.549, 13.312], [-5.835, 9.744, 13.311], [-5.84, 13.662, 13.355], [-1.929, 5.831, 13.247], [-1.964, 9.7, 13.286], [-13.687, 17.522, 13.291], [-13.656, 21.443, 13.248], [1.954, 5.851, 13.31], [-7.833, 17.585, 13.335], [-11.749, 17.522, 13.434], [-3.849, 13.646, 13.369], [-7.787, 13.627, 13.225], [-3.893, 5.801, 13.362], [-3.874, 9.692, 13.339], [-11.731, 21.429, 13.302], [0.013, 1.954, 13.25], [-0.006, 5.843, 13.242], [-9.731, 15.639, 13.365], [-9.796, 19.512, 13.349], [-5.804, 11.65, 13.356], [-5.858, 15.595, 13.22], [-1.95, 7.761, 13.295], [-5.859, 7.74, 13.41], [-13.687, 19.485, 13.371], [1.942, 3.882, 13.271], [-1.933, 3.911, 13.232], [-11.666, 15.566, 11.3], [-11.695, 19.476, 11.279], [-7.809, 11.712, 11.299], [-7.771, 15.572, 11.3], [-3.904, 7.788, 11.277], [-3.919, 11.715, 11.3], [-0.02, 0.017, 11.275], [-0.002, 3.897, 11.266], [0.018, 7.778, 11.273], [-9.782, 13.691, 11.32], [-9.8, 17.567, 11.394], [-5.822, 9.697, 11.392], [-5.795, 13.595, 11.323], [-1.982, 5.861, 11.347], [-1.935, 9.742, 11.381], [-13.64, 17.551, 11.388], [1.959, 1.916, 11.355], [1.954, 5.838, 11.307], [-9.743, 13.64, 9.406], [-9.743, 17.537, 9.406], [-5.846, 9.743, 9.406], [-5.846, 13.64, 9.406], [-1.949, 5.846, 9.406], [-1.949, 9.743, 9.406], [-13.64, 17.537, 9.406], [1.948, 1.949, 9.406], [1.948, 5.846, 9.406], [-7.794, 17.537, 9.406], [-11.691, 17.537, 9.406], [-7.794, 9.743, 9.406], [-7.794, 13.64, 9.406], [-3.897, 5.846, 9.406], [-3.897, 9.743, 9.406], [-11.691, 21.434, 9.406], [0.0, 1.949, 9.406], [0.0, 5.846, 9.406], [-9.743, 15.588, 9.406], [-9.743, 19.485, 9.406], [-5.846, 11.691, 9.406], [-5.846, 15.588, 9.406], [-1.949, 7.794, 9.406], [-5.846, 7.794, 9.406], [-13.64, 19.485, 9.406], [1.948, 3.897, 9.406], [-1.949, 3.897, 9.406], [-11.678, 15.603, 7.338], [-11.678, 19.5, 7.338], [-7.781, 11.706, 7.338], [-7.781, 15.603, 7.338], [-3.884, 7.809, 7.338], [-3.884, 11.706, 7.338], [0.014, 0.015, 7.338], [0.014, 3.912, 7.338], [0.014, 7.809, 7.338], [-9.754, 13.63, 7.431], [-9.754, 17.528, 7.431], [-5.857, 9.734, 7.431], [-5.857, 13.63, 7.431], [-1.96, 5.836, 7.431], [-1.96, 9.734, 7.431], [-13.651, 17.528, 7.431], [1.937, 1.939, 7.431], [1.937, 5.836, 7.431], [-9.695, 13.688, 5.595], [-9.695, 17.585, 5.595], [-5.798, 9.791, 5.595], [-5.798, 13.688, 5.595], [-1.901, 5.894, 5.595], [-1.901, 9.791, 5.595], [-13.592, 17.585, 5.595], [1.996, 1.997, 5.595], [1.996, 5.894, 5.595], [-7.84, 17.499, 5.501], [-11.737, 17.499, 5.501], [-3.943, 13.602, 5.501], [-7.84, 13.602, 5.501], [-3.943, 5.808, 5.501], [-3.943, 9.705, 5.501], [-11.737, 21.396, 5.501], [-0.046, 1.911, 5.501], [-0.046, 5.808, 5.501], [-9.785, 15.548, 5.5], [-9.785, 19.445, 5.5], [-5.888, 11.651, 5.5], [-5.888, 15.548, 5.5], [-1.991, 7.754, 5.5], [-5.888, 7.754, 5.5], [-13.682, 19.445, 5.5], [1.906, 3.857, 5.5], [-1.991, 3.857, 5.5], [-1.976, 16.009, 18.286], [-0.143, 10.963, 18.299], [-14.488, 24.508, 18.16], [-8.412, 23.122, 18.292], [-7.327, 17.494, 18.289], [-3.2, 11.471, 18.356], [2.156, 9.762, 17.198], [-11.851, 23.706, 18.298], [-5.977, 21.928, 17.235], [-4.684, 16.778, 18.293], [-1.45, 13.468, 17.242], [0.386, 7.862, 18.282], [-9.761, 25.499, 17.245], [-7.955, 20.298, 18.325], [-6.597, 14.821, 18.302], [-3.928, 14.102, 18.522], [1.784, 12.986, 17.408], [-12.509, 26.48, 18.378], [-10.42, 21.278, 17.445], [-5.374, 19.464, 18.524], [-5.046, 15.242, 20.759], [0.456, 13.632, 20.582], [1.968, 8.255, 20.666], [-11.977, 22.226, 20.646], [-6.585, 20.713, 20.72], [-2.245, 14.439, 20.705], [-0.725, 9.005, 20.527], [-10.834, 26.924, 20.63], [-9.253, 21.483, 20.512], [-7.718, 16.008, 20.735], [-4.241, 12.473, 20.732], [1.235, 10.979, 20.625], [-12.796, 24.94, 20.697], [-7.313, 23.478, 20.678], [-5.794, 17.931, 20.768], [-3.065, 17.157, 20.754], [-1.534, 11.709, 20.745], [0.078, 6.256, 20.719], [-10.071, 24.199, 20.641], [-8.507, 18.733, 20.727], [-2.671, 12.882, 23.095], [2.785, 11.323, 23.095], [-11.244, 25.353, 23.095], [-9.685, 19.897, 23.095], [-4.23, 18.338, 23.095], [-5.399, 13.661, 23.095], [0.057, 12.103, 23.095], [-13.972, 26.132, 23.095], [-8.516, 24.573, 23.095], [-6.957, 19.117, 23.095], [-3.45, 15.61, 23.095], [-1.891, 10.154, 23.095], [-12.024, 28.081, 23.095], [-10.465, 22.625, 23.095], [-5.009, 21.066, 23.095], [-0.722, 14.831, 23.095], [0.837, 9.375, 23.095], [-13.193, 23.404, 23.095], [-7.737, 21.845, 23.095], [-6.178, 16.389, 23.095], [-1.891, 16.0, 25.451], [-0.332, 10.544, 25.451], [-14.362, 24.573, 25.451], [-8.906, 23.014, 25.451], [-7.347, 17.558, 25.451], [-3.06, 11.323, 25.451], [2.396, 9.764, 25.451], [-11.634, 23.794, 25.451], [-6.178, 22.235, 25.451], [-4.619, 16.779, 25.451], [-1.112, 13.272, 25.451], [0.447, 7.816, 25.451], [-9.685, 25.742, 25.451], [-8.127, 20.286, 25.451], [-6.568, 14.831, 25.451], [-3.84, 14.051, 25.451], [1.616, 12.492, 25.451], [-12.413, 26.522, 25.451], [-10.854, 21.066, 25.451], [-5.399, 19.507, 25.451]]}, "notes_on_the_results": {"warnings": ["The first layer has been pulled out of shape. For 2 of its 15 Al, the nearest atom of the film's other layers is 3.74 to 3.75 Å away, against 2.85 Å as it was laid. Parting the film just behind that layer wasn't calculated.", "The ceramic's top, from which the height is taken, is at its highest O, and 0.25 Å above the bare face's. Of the atoms in its outer 1 Å, 6 of 9 O have risen by 0.12 to 0.25 Å and 1 of 9 Sr has risen by 0.10 Å. The rest have kept their heights within 0.1 Å.", "By PET-MAD's energies of known phases, these two would react, by 0.12 eV an atom. This is their contact before any new phase has grown."]}, "run_times": ["search of a film's placings with PET-MAD (215 atoms): 210 s on 16 vCPUs (AMD EPYC).", "r²SCAN+rVV10 relaxation of a slab, 5 runs (80 to 215 atoms): 108 to 987 s each on 16 vCPUs (AMD EPYC, Intel Xeon).", "r²SCAN+rVV10 levels of a slab (215 atoms): 139 s on 16 vCPUs (Intel Xeon)."]}